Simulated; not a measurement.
{"material": "Zn0.67Mg0.33O with Sr on 16.7% of the cation sites, stress-free", "series": ["Zn0.67Mg0.33O with 8 X on cation sites, in a cell of 48 formula units, stress-free: the element X changes", "Zn0.67Mg0.33O with n Sr on cation sites, in a cell of 48 formula units, stress-free: the number n changes"], "method": "Plane-wave PAW DFT in our DFT code, with static nuclei, in a neutral periodic cell of 48 formula units, Zn24Mg16Sr8O48. Structures were searched with the learned potential PET-MAD, which also proposed the steps, and relaxed on r²SCAN+rVV10's forces at the k-point (¼, ¼, ¼). Values in r²SCAN, PBEsol and LDA are each relaxed again in that functional, on its own lattice, and HSE06's are single points on the r²SCAN+rVV10 structures. Energies, gaps and charges are taken on four k-points that include Γ, after a search for lower electronic states, which also tries spin in the main method, and in the others if the gap is narrow. A gap is between the last filled and the first empty level there, a defect's included. The smooth cutoff is centred at 570 eV, or 510 eV in HSE06. The cell's size and c/a are free, and it keeps its hexagonal or cubic shape. The cations are in one fixed quasi-random arrangement. Coordinations are Hoppe's effective ones, with their weighted bond lengths. The layered structure is the wurtzite's own cell, relaxed with each column's mean buckling held at zero, so it needn't be a minimum. Rock salt and zinc blende have a quasi-random arrangement of their own. Two cells' levels are lined up by the mean electrostatic potential at their O atoms. There is no vibrational, surface or interface energy.", "known_errors": ["The checks against measurements give mean differences, for r²SCAN+rVV10 unless another method is named. Our marks were set beforehand. A value's is in brackets, and changes between compositions or stresses have to be within 50% of their size, with 80% going the right way.", "The lattice constant a, against AlScN and GaScN films: 0.8% off on 13 values (mark 1%); the changes are 31% off; 9 of 9 go the right way. This met our marks.", "The ratio c/a, against AlScN, AlBN, GaScN and ZnMgO films: 0.9% off on 20 values (mark 1.5%); the changes are 33% off; 12 of 12 go the right way. This met our marks.", "The HSE06 gap, against AlScN, AlBN, AlYN and ZnMgO films: 12% off on 13 values (mark 10%); the changes are 39% off; 7 of 8 go the right way. This missed our marks.", "The dopant's share past which rock salt is lower than wurtzite, against where it first appears in films: 33% off on 4 values (mark 25%). This missed our marks. It's 49% against 35 to 40% in AlScN, 37% against 58% in ZnMgO, and 19% against 30% in AlCrN.", "Other dopants weren't checked, nor the effects of vacancies or strain.", "VASP's r²SCAN+rVV10 differs by 1% on 7 energies (of 339 meV per formula unit on average).", "In undoped crystals, on 33 energies (of 350 meV per formula unit on average), the differences from the RPA are 3% for r²SCAN+rVV10, 5% for r²SCAN, 9% for PBEsol, 6% for LDA and 4% for HSE06.", "A doped cell's stress-free phases are searched twice, the second time harder. So a lower form may remain.", "Another quasi-random arrangement of the dopants changed 36 energies between phases by 5% on average, and 27 meV per formula unit at most."], "energy_over_the_wurtzite_phase_meV_per_formula_unit": {"layered hexagonal (held flat)": {"r²SCAN+rVV10": 64.5, "r²SCAN": 72.3, "PBEsol": 65.6, "LDA": 62.5, "HSE06": 79.9, "methods_agree_on_the_sign": "yes"}, "rock salt": {"r²SCAN+rVV10": 35.1, "r²SCAN": 73.3, "PBEsol": 67.4, "LDA": 48.3, "HSE06": 117.1, "methods_agree_on_the_sign": "yes"}, "zinc blende": {"r²SCAN+rVV10": 32.1, "r²SCAN": 32.6, "PBEsol": 32.3, "LDA": 31.8, "HSE06": 36.1, "methods_agree_on_the_sign": "yes"}}, "lowest_of_these": {"r²SCAN+rVV10": "wurtzite", "r²SCAN": "wurtzite", "PBEsol": "wurtzite", "LDA": "wurtzite", "HSE06": "wurtzite"}, "changes": {"from": "ZnO with Mg on 33.3% of the cation sites, stress-free", "the layered hexagonal (held flat) phase's energy over the wurtzite phase's, in meV per formula unit": {"r²SCAN+rVV10": 22.3, "r²SCAN": 18.6, "PBEsol": 10.3, "LDA": 12.6, "HSE06": 12.5, "methods_agree_on_the_sign": "yes"}, "the rock salt phase's energy over the wurtzite phase's, in meV per formula unit": {"r²SCAN+rVV10": 19.6, "r²SCAN": 8.3, "PBEsol": -5.5, "LDA": -2.5, "HSE06": 0.5, "methods_agree_on_the_sign": "no"}, "the zinc blende phase's energy over the wurtzite phase's, in meV per formula unit": {"r²SCAN+rVV10": 3.7, "r²SCAN": 3.8, "PBEsol": 7.7, "LDA": 8.0, "HSE06": 2.5, "methods_agree_on_the_sign": "yes"}, "the wurtzite phase's gap, in eV": {"r²SCAN+rVV10": 0.24, "r²SCAN": 0.25, "PBEsol": 0.28, "LDA": 0.26, "HSE06": 0.13, "methods_agree_on_the_sign": "yes"}, "the wurtzite phase's last filled and first empty levels, in eV": {"HSE06": [-0.32, -0.19]}}, "phases": {"wurtzite": {"search": "PET-MAD relaxed 51 starts, of which 51 kept this phase, and r²SCAN+rVV10 refined 2.", "r²SCAN+rVV10": {"a_A": 3.362, "c_A": 5.245, "c_over_a": 1.56, "mean_u": 0.3904, "least_and_most_buckling_of_a_column_A": [0.39, 0.67], "volume_per_cation_site_A3": 25.67, "by_element": {"Zn": {"coordination": 4.0, "bond_A": 1.986, "bader_charge_e": 1.25}, "Mg": {"coordination": 4.0, "bond_A": 1.988, "bader_charge_e": 1.73}, "Sr": {"coordination": 4.2, "bond_A": 2.353, "bader_charge_e": 1.53}, "O": {"coordination": 3.6, "bond_A": 2.002, "bader_charge_e": -1.46}}}, "r²SCAN": {"a_A": 3.373, "c_A": 5.262}, "PBEsol": {"a_A": 3.37, "c_A": 5.255}, "LDA": {"a_A": 3.327, "c_A": 5.19}, "gap_eV": {"r²SCAN+rVV10": 2.27, "r²SCAN": 2.32, "PBEsol": 1.76, "LDA": 1.85, "HSE06": 3.47}}, "layered hexagonal (held flat)": {"r²SCAN+rVV10": {"a_A": 3.564, "c_A": 4.507, "c_over_a": 1.265, "mean_u": 0.5, "least_and_most_buckling_of_a_column_A": [0.0, 0.0], "volume_per_cation_site_A3": 24.79, "by_element": {"Zn": {"coordination": 4.2, "bond_A": 2.037, "bader_charge_e": 1.27}, "Mg": {"coordination": 4.5, "bond_A": 2.045, "bader_charge_e": 1.74}, "Sr": {"coordination": 4.9, "bond_A": 2.36, "bader_charge_e": 1.51}, "O": {"coordination": 4.1, "bond_A": 2.063, "bader_charge_e": -1.47}}}, "r²SCAN": {"a_A": 3.581, "c_A": 4.514}, "PBEsol": {"a_A": 3.571, "c_A": 4.518}, "LDA": {"a_A": 3.529, "c_A": 4.457}, "gap_eV": {"r²SCAN+rVV10": 2.1, "r²SCAN": 2.15, "PBEsol": 1.59, "LDA": 1.68, "HSE06": 3.28}, "last_filled_and_first_empty_levels'_shifts_from_the_wurtzite_phase_eV": {"HSE06": [0.27, 0.09]}}, "rock salt": {"search": "PET-MAD relaxed 59 starts, of which 59 kept this phase, and r²SCAN+rVV10 refined 7.", "r²SCAN+rVV10": {"a_A": 4.439, "volume_per_cation_site_A3": 21.87, "by_element": {"Zn": {"coordination": 4.7, "bond_A": 2.081, "bader_charge_e": 1.28}, "Mg": {"coordination": 5.5, "bond_A": 2.119, "bader_charge_e": 1.75}, "Sr": {"coordination": 5.8, "bond_A": 2.424, "bader_charge_e": 1.52}, "O": {"coordination": 4.7, "bond_A": 2.117, "bader_charge_e": -1.48}}}, "r²SCAN": {"a_A": 4.464}, "PBEsol": {"a_A": 4.455}, "LDA": {"a_A": 4.394}, "gap_eV": {"r²SCAN+rVV10": 2.46, "r²SCAN": 2.42, "PBEsol": 1.81, "LDA": 1.99, "HSE06": 3.58}, "last_filled_and_first_empty_levels'_shifts_from_the_wurtzite_phase_eV": {"HSE06": [0.28, 0.4]}}, "zinc blende": {"search": "PET-MAD relaxed 51 starts, of which 51 kept this phase, and r²SCAN+rVV10 refined 2.", "r²SCAN+rVV10": {"a_A": 4.68, "volume_per_cation_site_A3": 25.62, "by_element": {"Zn": {"coordination": 4.0, "bond_A": 1.984, "bader_charge_e": 1.25}, "Mg": {"coordination": 4.0, "bond_A": 1.972, "bader_charge_e": 1.73}, "Sr": {"coordination": 4.0, "bond_A": 2.362, "bader_charge_e": 1.53}, "O": {"coordination": 3.6, "bond_A": 1.995, "bader_charge_e": -1.46}}}, "r²SCAN": {"a_A": 4.697}, "PBEsol": {"a_A": 4.695}, "LDA": {"a_A": 4.632}, "gap_eV": {"r²SCAN+rVV10": 2.18, "r²SCAN": 2.21, "PBEsol": 1.65, "LDA": 1.75, "HSE06": 3.4}, "last_filled_and_first_empty_levels'_shifts_from_the_wurtzite_phase_eV": {"HSE06": [0.02, -0.04]}}}, "r²SCAN+rVV10_structure_of_the_wurtzite_phase": {"cell_A": [[10.086, 0.0, 0.0], [0.0, 11.646, 0.0], [0.0, 0.0, 10.489]], "fractional_positions": {"Zn": "0.0048 0.9967 0.0003; 0.1640 0.2380 0.0194; 0.9890 0.1568 0.2391; 0.0019 0.9921 0.4895; 0.9968 0.1454 0.7493; 0.1766 0.9245 0.2508; 0.0263 0.5105 0.4971; 0.0127 0.6733 0.7790; 0.1644 0.9186 0.7472; 0.3488 0.1644 0.2470; 0.4977 0.4169 0.2643; 0.4990 0.2544 0.5011; 0.3387 0.5064 0.0118; 0.4961 0.7557 0.0100; 0.4980 0.9188 0.2440; 0.4912 0.7538 0.4927; 0.4852 0.9209 0.7602; 0.8391 0.2426 0.9989; 0.6596 0.1803 0.2337; 0.8311 0.2461 0.4904; 0.6551 0.1597 0.7585; 0.8269 0.9223 0.2328; 0.6625 0.4922 0.4874; 0.8336 0.9291 0.7733", "Mg": "0.1732 0.4174 0.2287; 0.0003 0.4923 0.0201; 0.1777 0.7555 0.9950; 0.1799 0.7575 0.5075; 0.3253 0.9981 0.0012; 0.4802 0.2486 0.9893; 0.3389 0.9920 0.4990; 0.3228 0.1563 0.7528; 0.4923 0.4078 0.7295; 0.3408 0.6764 0.2509; 0.3363 0.5148 0.4917; 0.3256 0.6744 0.7463; 0.6588 0.0070 0.0011; 0.8389 0.4072 0.2728; 0.8237 0.7583 0.9829; 0.6595 0.6725 0.2584", "Sr": "0.1648 0.2426 0.4728; 0.1885 0.4154 0.7795; 0.0010 0.6827 0.2334; 0.6735 0.0200 0.4934; 0.8533 0.3946 0.7204; 0.6579 0.4774 0.0153; 0.8480 0.7474 0.5365; 0.6394 0.6644 0.7438", "O": "0.0063 0.9949 0.1881; 0.1685 0.2396 0.2131; 0.9674 0.1468 0.4250; 0.1800 0.4364 0.4238; 0.9949 0.9855 0.6844; 0.1556 0.2293 0.7003; 0.0028 0.1615 0.9433; 0.1713 0.4111 0.0076; 0.9933 0.4822 0.2035; 0.2019 0.7714 0.1779; 0.0310 0.6692 0.4508; 0.1721 0.9200 0.4425; 0.0212 0.5291 0.6882; 0.1634 0.7560 0.6990; 0.0086 0.6627 0.9734; 0.1655 0.9174 0.9370; 0.3371 0.0059 0.1875; 0.4947 0.2639 0.1773; 0.3678 0.1479 0.4338; 0.4888 0.4161 0.4502; 0.3265 0.0006 0.6890; 0.4882 0.2387 0.6935; 0.3222 0.1601 0.9427; 0.4591 0.4039 0.9165; 0.3460 0.5105 0.1986; 0.5011 0.7542 0.1973; 0.3315 0.6744 0.4370; 0.4896 0.9095 0.4305; 0.3563 0.5199 0.6782; 0.4620 0.7742 0.6788; 0.3348 0.6651 0.9370; 0.4923 0.9202 0.9512; 0.6590 0.0132 0.1940; 0.8329 0.2509 0.1878; 0.6620 0.2111 0.4172; 0.8523 0.4160 0.4646; 0.6586 0.9915 0.7240; 0.8240 0.1965 0.6736; 0.6579 0.1760 0.9475; 0.8607 0.4023 0.9444; 0.6726 0.4978 0.2409; 0.7998 0.7647 0.1766; 0.6515 0.6614 0.4535; 0.8520 0.9117 0.4179; 0.6546 0.4757 0.6777; 0.8468 0.7597 0.7690; 0.6546 0.6714 0.9638; 0.8296 0.9323 0.9609"}}, "run_times": ["one phase's search with PET-MAD, and its r²SCAN+rVV10 relaxations in our DFT code, 6 runs (96 atoms): 123 to 391 s each on 8 vCPUs (AMD EPYC, AMD EPYC 9755, Intel Xeon).", "one route's r²SCAN+rVV10 relaxations and elastic bands in our DFT code, with starts and steps from PET-MAD (96 atoms): 883 s on 8 vCPUs (AMD EPYC 9755).", "r²SCAN+rVV10 single points in our DFT code, with a search for lower electronic states and Bader charges (96 atoms): 638 s on 8 vCPUs (AMD EPYC 9755).", "the phases, bands and saddle relaxed again in r²SCAN, in our DFT code, with steps from PET-MAD (96 atoms): 757 s on 8 vCPUs (AMD EPYC 9755).", "r²SCAN single points in our DFT code, with a search for lower electronic states (96 atoms): 157 s on 8 vCPUs (AMD EPYC 9755).", "the phases, bands and saddle relaxed again in PBEsol, in our DFT code, with steps from PET-MAD (96 atoms): 698 s on 8 vCPUs (AMD EPYC 9755).", "PBEsol single points in our DFT code, with a search for lower electronic states (96 atoms): 141 s on 8 vCPUs (AMD EPYC 9755).", "the phases, bands and saddle relaxed again in LDA, in our DFT code, with steps from PET-MAD (96 atoms): 396 s on 8 vCPUs (AMD EPYC 9755).", "LDA single points in our DFT code, with a search for lower electronic states (96 atoms): 150 s on 8 vCPUs (AMD EPYC 9755).", "HSE06 single points in our DFT code, with a search for lower electronic states (96 atoms): 43 s on one H100."]}